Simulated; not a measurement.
{"formula": "CaInNpCl6", "space_group": "P-31c", "property": "refractive index and optical absorption", "method": {"name": "r²SCAN+rVV10 by independent particles, moved to HSE06's gap, without excitons, local fields, phonons or spin–orbit coupling", "program": "dft", "known_error": "We have no test on magnets, and in our tests on 54 other crystals with direct gaps over 1.2 eV, it missed the refractive index measured below the gap by 3% on average."}, "notes": ["In a magnet one shift for all transitions is crude, and those within an ion's own shell, which colour many such crystals, are missing. With Np, spin–orbit coupling could lower the edge by anything from almost nothing to about 1.2 eV, and no value from this spectrum is corrected for that. If p, d or f levels of Np form a band edge, spin–orbit coupling mixes them, which can brighten a weak or forbidden transition, though not one that parity forbids. r²SCAN+rVV10 misplaces the f levels of Np, so the transitions from or to them are unreliable.", "Spin–orbit coupling, which is left out, splits a partly filled f shell, and may change the gap and this spectrum markedly.", "The onsets share the error of HSE06's gap. We have no test on such magnets, and in our tests on four magnetic dioxides of actinides HSE06 missed the measured gap by 0.3 eV on average.", "Coordinates of k are in the reciprocal axes of the conventional cell.", "The remaining notes are on the crystal's structure and ground state.", "A partly filled 5f shell has several states in r²SCAN, and a calculation can end in one that is up to 0.1 eV per atom above the lowest, with another gap and another ranking of the magnetic orders.", "The ground state's moments on neptunium are the spins alone, without the orbital moments that spin–orbit coupling brings. The real moments on neptunium, and their order, may be quite different, or they may vanish.", "r²SCAN puts the filled 5f levels of neptunium too high and the empty ones too low, so the real gap may be much wider than r²SCAN's, as it was by 1.5 to 2 eV in our tests of three dioxides.", "With spin–orbit coupling a gap in r²SCAN+rVV10 is usually too narrow, so it needn't be nearer the real one than the gap without.", "r²SCAN+rVV10 can choose the wrong magnetic order, or give one to a crystal that really has none."], "caution": "The crystal's structure or ground state is in some doubt; see the notes after the results.", "values": {"refractive_index_at_long_wavelengths": 1.75, "electronic_permittivity": 3.05, "refractive_index_at_589_nm": 1.78, "refractive_index_at_589_nm_by_polarisation": {"across c": 1.79, "along c": 1.75}, "birefringence_at_long_wavelengths": 0.037, "birefringence_at_589_nm": 0.04, "abbe_number": 32, "onset_of_direct_absorption_at_1_per_μm_eV": 4.84, "onset_above_band_gap_eV": 1.01, "onset_of_direct_absorption_at_10_per_μm_eV": 4.97, "direct_absorption_at_589_nm_per_μm": 0, "efficiency_of_an_ideal_solar_cell_0.5_μm_thick_by_direct_absorption_percent": 0.1}, "structure": {"cell": {"a": 7.233, "c": 12.639}, "sites": [["Ca", "2c", "1/3", "2/3", 0.25], ["In", "2b", 0, 0, 0], ["Np", "2d", "2/3", "1/3", 0.25], ["Cl", "12i", -0.0026, 0.3676, 0.6315]], "relaxed_in": "r²SCAN+rVV10", "starting_structure": "a calculated one from the Alexandria database"}, "ground_state": {"method": "r²SCAN+rVV10", "program": "dft", "energy_above_hull_meV_per_atom": 85, "magnetic_order": "ferromagnetic", "kind_of_order_is_decided_in_this_method": false}, "notes_on_the_results": {"notes": ["Every transition is moved up by 1.87 eV, which makes the least direct gap 3.85 eV, as in HSE06. That is also its band gap, to within 0.02 eV.", "The transition across r²SCAN+rVV10's least direct gap, at a point near k = (0.17, 0.06, 0), is forbidden or nearly so: its Kane energy 2|p|²/m is under 0.01 eV. The first transition at that point whose mean Kane energy is 1 eV or more lies 2.24 eV higher.", "Direct absorption that is under 1 per μm, but can still matter in a thick piece, begins at the least direct gap of 3.85 eV.", "Up to 11 eV, the mean ε₂, smoothed by 0.1 eV, has peaks of 1.4 at 5.2 eV, 3.4 at 6.5 eV and 4.2 at 8.8 eV.", "The remaining notes are on the crystal's structure and ground state.", "The magnetic order is undecided, since the lowest states are too close to rank with confidence. The spins lie 7.2 Å or more apart and hardly couple, so they would be paramagnetic at all but the lowest temperatures."]}, "run_times": {"this_property": ["HSE06 single point with band energies (18 atoms, 18 k-points, bands at 5 k-points, spin-polarised): 6.8 min on 16 vCPUs (Intel Xeon).", "HSE06 single point with band energies (18 atoms, 18 k-points, bands at 5 k-points, spin-polarised): 5.5 min on 32 vCPUs (Intel Xeon).", "PBEsol+U single point, 2 runs (18 atoms, 2×2×2 k-mesh, spin-polarised): 21 to 56 s each on 4 vCPUs (Intel Xeon).", "PBEsol+U search for the lowest filling of the orbitals (18 atoms, 2×2×2 k-mesh, spin-polarised, light settings): 44 s on 4 vCPUs (Intel Xeon).", "r²SCAN+rVV10 single point with independent-particle optics, 2 runs (18 atoms, 75 k-points, spin-polarised): 59 s (1 k-point for the optics, 69 empty bands) and 17 min (133 empty bands, k·p interpolation between the k-points) on 16 vCPUs (Intel Xeon).", "Together these used 9.6 vCPU-hours."]}}